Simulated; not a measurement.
{"formula": "ZrCoSn", "space_group": "P-62m", "property": "magnetocrystalline anisotropy and orbital moments", "method": {"name": "r²SCAN with spin–orbit coupling, in the projected form, by second variation, summed by tetrahedra, without the spins' canting", "program": "dft", "known_error": "On 20 ferromagnetic metals in our tests, given their measured structures and orders, it had the measured easy direction for 16 and the anisotropy constant within a factor of two for 10, but another order can reverse its sign. r²SCAN has no unique form for spins that can tilt. On 60 random magnets with small cells, in the DFT code but with smearing, older PAW data and coarser k-meshes, the spin–orbit part in its multicollinear form, which we trust less, differed from the projected form's by a median of 21%, and had the other sign for 6."}, "notes": ["The anisotropy is for 0 K, and includes the dipolar energy. We haven't tested the orbital moments against measurements.", "The remaining notes are on the crystal's structure and ground state.", "r²SCAN puts the magnetic metals Cr, Fe and Co too low in energy beside many of their compounds, so one that has been made can seem unstable, most of all where that element is among its competing phases.", "r²SCAN can give a metal moments that are too large, or that the real one lacks, and can choose the wrong order."], "values": {"anisotropy_constant_MJ_per_m3": -0.097, "anisotropy_energy_meV_per_magnetic_atom": -0.048, "easy_plane_at_right_angles_to": "c", "direction_is_clear_of_the_k_point_error": true, "orbital_moments_μB": {"spins along c": {"Co2": 0.051}, "spins along a": {"Co2": 0.064}}}, "structure": {"cell": {"a": 7.137, "c": 3.597}, "sites": [["Zr", "3f", 0.3944, 0, 0], ["Co", "1a", 0, 0, 0], ["Co", "2d", "1/3", "2/3", 0.5], ["Sn", "3g", 0.7359, 0, 0.5]], "relaxed_in": "r²SCAN", "starting_structure": "a measured one from the Crystallography Open Database"}, "ground_state": {"method": "r²SCAN", "program": "dft", "energy_above_hull_meV_per_atom": 20, "magnetic_order": "antiferromagnetic"}, "notes_on_the_results": {"notes": ["In the calculated order, spins are parallel out to 3.60 Å, and opposed in all of the Co2–Co2 pairs at 4.12 Å and in all at 5.47 Å. An element's sites are numbered as they come in the structure. The real crystal's pattern can be another.", "Spin–orbit coupling is added to the collinear state by second variation. In r²SCAN the spin moments within atomic spheres are Co2 ±1.33 μB.", "The spins lie in the plane at right angles to c. Along c they cost 0.048 meV per magnetic atom more, so K = −0.097 MJ/m³, to within about 0.002 from the k-points and how they are summed.", "In meV per magnetic atom, the energy along a less that along c is made of −0.054 from spin–orbit coupling in second variation with smearing, −0.001 from removing the smearing and +0.007 from the dipolar fields between the atoms (without a sample's shape). Half the change in each element's spin–orbit energy is Zr −0.001, Co −0.096, Sn +0.045. That splits what two elements cause together equally between them, and would add up to the first part if second order were exact.", "Orbital moments are means over a site's atoms, projected on orthogonalised (Löwdin) atomic orbitals, in second variation, and positive where parallel to the atom's spin.", "The dipolar part is summed over the spin density of the run without spin–orbit coupling. It leaves out each atom's field on itself, taking an atom to be all the points that lie nearest to it.", "In its projected form, r²SCAN sees the spin density only along the direction that is being tested, so a tilt of the spins away from that direction has no exchange field. Symmetry lets the spins cant when they lie along some of these directions. The projected form leaves out the energy of that canting, which can exceed the whole anisotropy, and reverse its sign.", "The finest k-mesh has 2,376 points. The directions' energies are summed on it by tetrahedra, which have no smearing but converge more slowly with the k-mesh. The density, the spin and orbital moments and the elements' shares have a Gaussian smearing of 0.1 eV. The PAW data and the cutoff, of 561 eV, are the defaults of the DFT code."]}, "run_times": {"this_property": ["r²SCAN single point (9 atoms, 297 k-points, spin-polarised): 42 s on 4 vCPUs (Intel Xeon).", "NumPy and SciPy, dipolar sum over the spin density: 7 s on 4 vCPUs (Intel Xeon).", "r²SCAN single point with force-theorem magnetic anisotropy, continued from the converged state (9 atoms, 297 k-points, 2,376-point k-mesh for the non-self-consistent bands, spin-polarised): 5.8 min on 4 vCPUs (Intel Xeon).", "Together these used 27 vCPU-minutes."]}}